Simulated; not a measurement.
{"formula": "PbPa2O7", "space_group": "R-3m", "property": "refractive index and optical absorption", "method": {"name": "r²SCAN by independent particles, moved to HSE06's gap, without excitons, local fields, phonons or spin–orbit coupling", "program": "dft", "known_error": "In our tests on 54 crystals with direct gaps over 1.2 eV, it missed the refractive index measured below the gap by 3% on average, while Abbe numbers were about a quarter too high, and absorption near the edge was often only half the measured."}, "notes": ["If p, d or f levels of Pb and Pa form a band edge, spin–orbit coupling mixes them, which can brighten a weak or forbidden transition, though not one that parity forbids. r²SCAN misplaces the f levels of Pa, so the transitions from or to them are unreliable.", "The onsets share the error of HSE06's gap. In our three tests on gaps that end in an empty f level, HSE06 without spin–orbit coupling lay 0 to 1.1 eV above the measured optical gap.", "Coordinates of k are in the reciprocal axes of the conventional cell.", "The remaining notes are on the crystal's structure and ground state.", "Few compounds of Pa have been made, so a missing competing phase is likelier than usual.", "Where empty 5f levels set the gap, that in r²SCAN can be far narrower than a hybrid functional's, and we haven't tested it against measurement."], "caution": "Some of these results are doubtful; see the notes after them.", "values": {"refractive_index_at_long_wavelengths": 2.48, "electronic_permittivity": 6.14, "refractive_index_at_589_nm": 2.77, "refractive_index_at_589_nm_by_polarisation": {"across c": 2.73, "along c": 2.85}, "birefringence_at_long_wavelengths": 0.014, "birefringence_at_589_nm": 0.124, "abbe_number": null, "onset_of_direct_absorption_at_1_per_μm_eV": 2.47, "onset_above_band_gap_eV": 0.59, "onset_of_direct_absorption_at_10_per_μm_eV": 2.48, "direct_absorption_at_589_nm_per_μm": 0, "efficiency_of_an_ideal_solar_cell_0.5_μm_thick_by_direct_absorption_percent": 9.4}, "structure": {"cell": {"a": 3.829, "c": 31.491}, "sites": [["Pb", "3a", 0, 0, 0], ["Pa", "6c", 0, 0, 0.4336], ["O", "3b", 0, 0, 0.5], ["O", "6c", 0, 0, 0.0732], ["O", "6c", 0, 0, 0.2203], ["O", "6c", 0, 0, 0.3572]], "relaxed_in": "r²SCAN", "starting_structure": "a calculated one from the Alexandria database"}, "ground_state": {"method": "r²SCAN", "program": "dft", "energy_above_hull_meV_per_atom": 72, "magnetic_order": "none"}, "notes_on_the_results": {"notes": ["Every transition is moved up by 0.81 eV, which makes the least direct gap 2.47 eV, as in HSE06. The band gap in HSE06 is 1.87 eV, and without phonons nothing is absorbed between the two.", "The transition across r²SCAN's least direct gap, at a point near k = (0, 0.17, 1.33), is weak: its Kane energy 2|p|²/m is 0.35 eV, as a mean over polarisations (0.03 across c and 0.98 along c). No transition at that point up to 3.0 eV higher has a mean Kane energy of 1 eV. But absorption is strong just above that gap, so the transition across the least direct gap doesn't describe the edge.", "The polarisations' onsets lie close together: their spread, from where one reaches 1 per μm to where all do, is 0.02 eV.", "Up to 9 eV, the mean ε₂, smoothed by 0.1 eV, has peaks of 4.4 at 2.9 eV and 7.1 at 5.8 eV.", "The mean index rises by 0.3976 from 656 to 486 nm, for an Abbe number of 4.5, which doesn't count, since the crystal absorbs at or near those wavelengths.", "Sunlight (AM1.5G) offers 17.6 mA/cm² above the band gap of 1.87 eV, of which a film 500 nm thick on a mirror, with no reflection at its front, absorbs 6.6 by direct transitions. With only the radiative loss of a perfect absorber with that gap, a film's efficiency would be 9.4%. With so indirect a gap a real film also absorbs with a phonon's help, as silicon does, and could be far more efficient.", "Spin–orbit coupling, which is left out, narrows the least direct gap by 0.06 eV, and may move the onsets by as much."]}, "run_times": {"this_property": ["HSE06 single point with band energies (10 atoms, 98 k-points, bands at 4 k-points): 63 s on 16 vCPUs (Intel Xeon).", "r²SCAN single point with independent-particle optics (10 atoms, 128 k-points, 95 bands, k·p interpolation between the k-points): 31 s on 4 vCPUs (Intel Xeon).", "r²SCAN single point with independent-particle optics (10 atoms, 128 k-points, 1 k-point for the optics, 39 empty bands): 12 s on 4 vCPUs (Intel Xeon).", "Together these used 20 vCPU-minutes."]}}